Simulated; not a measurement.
{"formula": "OsSbSe", "space_group": "P2_1/c", "property": "point defect", "of": {"defect": "N on Se's site"}, "method": {"name": "HSE06 supercell at one k-point, with the atoms held where r²SCAN left them after a search in PBEsol, and corrected for its size", "program": "VASP 6.6.1, with our DFT code for the band gap and the permittivities, and pydefect 0.10.1 for the correction"}, "notes": ["Charges from +3 to −1 were calculated, in a supercell of 48 atoms whose images lie 9.5 Å apart. There, at one mean-value k-point, away from Γ, VASP relaxed 16 defect structures with PBEsol, and then, with r²SCAN, the best at each charge that the defect held. A relaxation stops, often at its first step in the second functional, once it is predicted to gain under 4 meV more in the first or 8 meV in the second, and that gain is counted. One that runs out of steps may have up to 50 meV left. The size correction (after Kumagai and Oba) uses a static permittivity of 24 to 26 by axis.", "Only the nearest neighbours are listed, so longer bonds may be left out.", "The remaining notes are on the crystal's structure and ground state.", "The gap in r²SCAN is typically 20 to 30% too narrow, by our tests.", "With spin–orbit coupling a gap in r²SCAN is usually too narrow, so it needn't be nearer the real one than the gap without."], "caution": "Some of these results are doubtful; see the notes after them.", "values": {"host_band_gap_eV": 1.79, "stable_charges": [2, 1, -1], "further_charges_may_be_stable": true, "transition_levels": [{"charges": "+2/+1", "above_valence_band_eV": 0.23, "below_conduction_band_eV": 1.56}, {"charges": "+1/-1", "above_valence_band_eV": 0.68, "below_conduction_band_eV": 1.11}]}, "structure": {"cell": {"a": 6.414, "b": 6.338, "c": 6.454, "beta": 112.8}, "sites": [["Os", "4e", 0.2131, 0.0053, 0.2001], ["Sb", "4e", 0.3553, 0.635, 0.121], ["Se", "4e", 0.1502, 0.1331, 0.8175]], "relaxed_in": "r²SCAN", "starting_structure": "a calculated one from the Materials Project"}, "ground_state": {"method": "r²SCAN", "program": "our DFT code", "energy_above_hull_meV_per_atom": 0, "magnetic_order": "none"}, "notes_on_the_results": {"notes": ["VASP then ran HSE06 on five of the defect's structures and on the perfect cell, with the atoms held. Those are the states that were stable in r²SCAN or might become so, and the hybrid hasn't tested any other charge. The valence-band top is the perfect cell's highest level, moved by r²SCAN's step from its k-point to the true top, and the gap of 1.8 eV is HSE06's by our DFT code. These values leave out spin–orbit coupling, which narrows the ground state's gap by 0.12 eV.", "As the Fermi level rises through the gap, the defect's charge goes from +2 to +1, then −1. (+2/+1) lies 0.23 eV above the valence-band top and 1.56 eV below the conduction-band bottom. (+1/−1) lies 0.68 eV above the valence-band top and 1.11 eV below the conduction-band bottom. It takes more than one electron at once, but there the charge 0 lies 0.01 eV higher, so near that a negative U isn't shown.", "Counting from the valence-band top, the study from r²SCAN's energies, in the same gap, has (+3/+2) at 0.09 eV; (+2/+1) at 0.33 eV; (+1/−1) at 0.75 eV. Not all of that study's levels are settled.", "At a charge of −1, it has 3 Os at 2.13 to 2.65 Å and 1 Sb at 2.40 Å, where Se had 3 Os at 2.45 to 2.50 Å and 1 Sb at 2.74 Å. At a charge of +1, it has 3 Os at 2.03 to 2.15 Å, where Se had 3 Os at 2.45 to 2.50 Å and 1 Sb at 2.74 Å (of which 1 Sb is now 3.47 Å away), and lies 0.6 Å off the site. At a charge of +2, with one unpaired electron and 68% of the atoms' spin on two Os, it has 3 Os at 2.02 to 2.13 Å, where Se had 3 Os at 2.45 to 2.50 Å and 1 Sb at 2.74 Å (of which 1 Sb is now 3.46 Å away), and lies 0.6 Å off the site.", "This method has missed carriers that trap themselves on low-spin Co in its oxides, so it may miss one on Os here, and a level near a band edge may in truth be deeper. That near the valence-band top, and at so high a charge, (+2/+1) may not lie in the gap at all, given the error of the correction for the cell's size."], "on_the_method": {"known_error": "Only two deep acceptors' levels were checked, which were 0.06 and 0.13 eV deeper than measured."}}, "run_times": {"this_property": ["Our DFT code, r²SCAN single point (12 atoms, 40 k-points): 10 s on 4 vCPUs (Intel Xeon).", "Our DFT code, HSE06 single point with band energies (12 atoms, 72 k-points, bands at 7 k-points): 4.8 min on 16 vCPUs (Intel Xeon).", "Our DFT code, r²SCAN single point with band energies (12 atoms, 80 k-points, bands at 4 k-points): 17 s on 4 vCPUs (Intel Xeon).", "Our DFT code, r²SCAN DFPT Γ-point phonons, permittivity and Born charges with their ground state (12 atoms, 96 k-points, further k-points of its own for the field's response): 1.8 min on 16 vCPUs (Intel Xeon).", "pydefect, finite-size charge corrections, 21 runs: 2 to 3 s each on 4 vCPUs (AMD EPYC), summing to 53 s.", "Its runs, timed or not, include those on the perfect crystal, and the semilocal search for the defect's structures."]}}